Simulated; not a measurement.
{"formula": "NbMn2Pd9", "space_group": "P4/mmm", "property": "plasma frequency and Fermi velocity", "method": {"name": "r²SCAN", "program": "The DFT code and BoltzTraP2 26.3.1", "known_error": "In our tests on 28 metals, its plasma frequencies missed the measured ones by 13% in the median and were mostly too high, most of all in the magnets Fe and FeSn, at 1.7 and 2.6 times the measured."}, "notes": ["BoltzTraP2 interpolated the bands from 1800 irreducible k-points. The sums over the Fermi surface are at 300 K, without spin–orbit coupling. The plasma frequency is Drude's, unscreened. All electrons are taken to have one mean free path λ, which isn't calculated. Correlations that make electrons heavier are left out.", "These are the figures of the magnetic order that is given, and can change much with that order.", "The remaining notes are on the crystal's structure and ground state.", "r²SCAN can give a metal moments that are too large, or that the real one lacks, and can choose the wrong order."], "caution": "The crystal's structure or ground state is in some doubt; see the notes after the results.", "structure": {"cell": {"a": 3.918, "c": 11.745}, "sites": [["Nb", "1a", 0, 0, 0], ["Mn", "2g", 0, 0, 0.3386], ["Pd", "1c", 0.5, 0.5, 0], ["Pd", "2e", 0, 0.5, 0.5], ["Pd", "2h", 0.5, 0.5, 0.3315], ["Pd", "4i", 0, 0.5, 0.1638]], "relaxed_in": "r²SCAN", "starting_structure": "a calculated one from the Alexandria database"}, "values": {"plasma_frequency_eV": 3.56, "rms_fermi_velocity_1e5_m_per_s": 3.65, "resistivity_times_mean_free_path_1e-16_ohm_m2": 16.3, "lowest_plasma_frequency_eV": 2.04, "highest_plasma_frequency_eV": 4.11, "resistivity_times_mean_free_path_along_best_axis_1e-16_ohm_m2": 13.0, "resistivity_times_mean_free_path_along_worst_axis_1e-16_ohm_m2": 34.0}, "ground_state": {"method": "r²SCAN", "program": "dft", "energy_above_hull_meV_per_atom": 14, "magnetic_order": "antiferromagnetic", "kind_of_order_is_decided_in_this_method": false}, "notes_on_the_results": {"notes": ["The plasma frequency is 4.11 eV in the ab plane and 2.04 along c, with a root mean square of 3.56. On their own k-mesh, these sums have 0.54 states per eV and atom at the Fermi level.", "The resistivity times λ is 13.0 × 10⁻¹⁶ Ω m² in the ab plane and 34.0 along c, with a harmonic mean of 16.3.", "The remaining notes are on the crystal's structure and ground state.", "The magnetic order is undecided, since the lowest states are too close to rank with confidence."]}, "run_times": {"this_property": ["r²SCAN single point with band energies, 14 runs (12 atoms, 486 k-points, spin-polarised): from 27 s (bands at 56 k-points) to 88 s (bands at 380 k-points) on 16 vCPUs (AMD EPYC), summing to 15 min.", "BoltzTraP2, band interpolation and Boltzmann transport, 5 runs (12 atoms, 18 bands): from 6 s (56 irreducible k-points) to 37 s (1,800 irreducible k-points) on 4 vCPUs (AMD EPYC), summing to 72 s.", "Together these used 4.2 vCPU-hours."]}}